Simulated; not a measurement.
{"reaction": "SnH3(OEt) → SnH3(OH) + C2H4", "what": "Loss of an alkene from OEt in ethoxotrihydridotin, in the gas", "ligands": {"OEt": "ethoxo", "OH": "hydroxo"}, "about": "Each species is calculated as one uncharged molecule in vacuum, in its lowest form found, whatever its form in a real solid, liquid or vapour. Molecules are chosen to fill series, and some have never been made.", "series": ["Loss of an alkene from OEt in MH3(OEt), in the gas", "Loss of an alkene from X in SnH3X, in the gas", "Loss of an alkene from OEt in Sn(OEt)Z3, in the gas"], "method": {"program": "The DFT code, in Gaussian basis sets, with all electrons and scalar relativity (X2C).", "structures": "Shapes, conformers and spins were searched with the learned potential OrbMol-v2. The lowest few of each spin were then relaxed in PBE0-D3(BJ), which also gave the harmonic vibrations. That used x2c-TZVPPall on C and H, and the energies' basis on other atoms.", "energies": "Single points on those structures, each with a search for lower electronic states, in x2c-TZVPPall (quadruple zeta from K on) with added diffuse functions, and with no counterpoise correction. Open shells are unrestricted, and so is a singlet where that lowers it. Each species has the spin that is lowest in ωB97M-V, which is the main method. ωB97M(2) is a double hybrid.", "CCSD(T)": "On restricted Hartree–Fock orbitals, in x2c-TZVPPall, plus MP2's change on going to x2c-QZVPPall with added diffuse functions. Hf to Hg instead have cc-pwCVTZ-PP and cc-pwCVQZ-PP, with core potentials. The valence is correlated, with any shells just under it, and the rest is frozen. It isn't extrapolated to a complete basis.", "thermal_terms": "An ideal gas at 1 bar, of rigid rotors with PBE0-D3(BJ)'s unscaled harmonic vibrations. The entropy of modes under about 100 cm⁻¹ is damped by Grimme's formula. Only one conformer counts, so entropies and free energies of floppy molecules are rough. All the methods share these terms, and the spin–orbit shift.", "charges_and_bond_orders": "Intrinsic charges and spin populations come from the DFT code's own form of intrinsic atomic orbitals, and bond orders are Wiberg–Mayer indices in similar orbitals.", "spin_orbit_coupling": "Its shift is that of self-consistent two-component PBE0, in a triple-zeta basis with spin–orbit core potentials on heavy atoms. A light degenerate radical has its first-order lowering instead, and a free F, Cl or Br atom has its hydride's shift plus that lowering (an atom's from the DFT code's built-in PBE atom)."}, "check_against_measurements": "This kind of step is unchecked, as the check had no such case. On 16 measured enthalpies of reductive elimination (of H2, CH4, SiH4 or a halogen, mostly from groups 13 and 14), ωB97M-V is off by a mean of 11 kJ/mol (3.7%), and passes the marks that were set beforehand.", "check_of_the_search": "Of 139 random reactions that were searched again, with 2.5 times the effort and other random starts, 0 of 263 species and 2 of 32 saddles came out over 4 kJ/mol lower. The largest fall in a barrier was 41 kJ/mol (13%). The reaction enthalpies moved by a mean of 0.1 kJ/mol (0.04%). That leaves out 1 whose repeat hadn't ended.", "products_less_reactants": {"enthalpy_at_298_K_kJ_per_mol": {"ωB97M-V": 54.6, "PBE0-D3(BJ)": 67.3, "r²SCAN-D4": 61.4, "ωB97M(2)": 56.6, "CCSD(T)": 50.9}, "agreement": "The 5 values agree on its sign. They span 16 kJ/mol, or 30% of ωB97M-V's.", "its_parts_kJ_per_mol": {"ωB97M-V electronic energy": 66.0, "spin–orbit shift": 0.0, "PBE0-D3(BJ) zero-point energy": -15.1, "heating to 298 K": 3.7}, "PBE0-D3(BJ)_entropy_at_298_K_J_per_mol_K": 157, "ωB97M-V_Gibbs_energy_at_1_bar_kJ_per_mol": {"298 K": 8, "500 K": -26, "700 K": -59}, "D3(BJ)_dispersion's_part_of_PBE0's_value_kJ_per_mol": 6.7}, "barrier": {"path": "One step, in the reactant's spin, in which a hydrogen moves from the alkyl group's second carbon to the ligand's donor atom, whose bond to that group breaks. No other mechanism was searched, and one may be faster.", "search": "It's the lowest found in 16 tries with the learned potential OrbMol-v2, refined in PBE0-D3(BJ). It was followed downhill to both sides in PBE0-D3(BJ) too.", "check_against_measurements": "This kind of step is unchecked, as the check had no such case. A check on 9 measured activation energies (of β-hydride elimination from alkyls of B, Al and Ga, and of the decay of SiH4, Si2H6 and GeH4) missed its marks, as only 5 gave a saddle in PBE0. With ωB97M-V added for such saddles, 9 of the same cases give one, and ωB97M-V is off by a mean of 10 kJ/mol (6.3%), and most on Si2H6, whose saddle lies under its products. Its changes between like molecules are 83% off, and too few are clear for a verdict.", "from_the_separate_reactants_to_the_saddle_without_tunnelling": {"enthalpy_at_298_K_kJ_per_mol": {"ωB97M-V": 255.5, "PBE0-D3(BJ)": 248.1, "r²SCAN-D4": 237.4, "ωB97M(2)": 257.1, "CCSD(T)": 257.9}, "agreement": "The 5 values agree on its sign. They span 21 kJ/mol, or 8% of ωB97M-V's.", "its_parts_kJ_per_mol": {"ωB97M-V electronic energy": 276.3, "spin–orbit shift": 0.0, "PBE0-D3(BJ) zero-point energy": -21.5, "heating to 298 K": 0.7}, "PBE0-D3(BJ)_entropy_at_298_K_J_per_mol_K": 12, "ωB97M-V_Gibbs_energy_at_1_bar_kJ_per_mol": {"298 K": 252, "500 K": 250, "700 K": 247}, "D3(BJ)_dispersion's_part_of_PBE0's_value_kJ_per_mol": -0.4}, "saddle_in_PBE0-D3(BJ)": {"imaginary_wavenumber_cm⁻¹": 1596, "breaking": [{"bond": "C–H", "length_Å": 1.531, "order": 0.33}, {"bond": "O–C", "length_Å": 1.719, "order": 0.59}], "forming": [{"bond": "O–H", "length_Å": 1.153, "order": 0.48}], "moving_hydrogen's_intrinsic_charge_e": 0.34, "centre's_intrinsic_charge_e": 0.88, "atoms_Å": "Sn 0.000 0.000 0.000; H 1.131 0.465 -1.185; H 0.199 0.860 1.463; H -1.610 0.086 -0.559; C 1.359 -3.707 1.568; C 0.170 -2.955 1.772; O 0.401 -1.926 0.414; H 1.272 -4.705 1.155; H 2.193 -3.542 2.240; H 1.311 -2.631 0.481; H 0.125 -2.239 2.588; H -0.792 -3.391 1.523"}}, "rates": {"method": "Transition-state theory for this one path, with no tunnelling or recrossing. It's capped where the step or its reverse would outrun the collisions of hard spheres 5 Å across. It's the forward rate alone, in the high-pressure limit, so a small molecule at a reactor's pressure can be far slower, and a surface far faster. The rates aren't checked against measurements, and an error of 10 kJ/mol changes one 8-fold at 300 °C. The methods share their entropies, whose error can be tenfold too, and isn't in the spread.", "200 °C": {"log10_of_the_rate_per_s": {"ωB97M-V": -14.6, "PBE0-D3(BJ)": -13.8, "r²SCAN-D4": -12.6, "ωB97M(2)": -14.8, "CCSD(T)": -14.9}, "spread_across_methods_in_powers_of_ten": 2.3, "in_ωB97M-V": {"set_by": "the saddle", "ΔH_kJ_per_mol": 257, "log10_of_the_prefactor_of_exp(−ΔH/RT)_per_s": 13.7}}, "300 °C": {"log10_of_the_rate_per_s": {"ωB97M-V": -9.6, "PBE0-D3(BJ)": -8.9, "r²SCAN-D4": -7.9, "ωB97M(2)": -9.7, "CCSD(T)": -9.8}, "spread_across_methods_in_powers_of_ten": 1.9, "in_ωB97M-V": {"set_by": "the saddle", "ΔH_kJ_per_mol": 257, "log10_of_the_prefactor_of_exp(−ΔH/RT)_per_s": 13.8}}, "400 °C": {"log10_of_the_rate_per_s": {"ωB97M-V": -6.0, "PBE0-D3(BJ)": -5.5, "r²SCAN-D4": -4.6, "ωB97M(2)": -6.2, "CCSD(T)": -6.2}, "spread_across_methods_in_powers_of_ten": 1.6, "in_ωB97M-V": {"set_by": "the saddle", "ΔH_kJ_per_mol": 257, "log10_of_the_prefactor_of_exp(−ΔH/RT)_per_s": 13.9}}}, "species": [{"species": "SnH3(OEt)", "name": "ethoxotrihydridotin", "formula": "C2H8OSn", "spin": "singlet", "starts_relaxed": {"by the learned potential": 24, "by DFT, until clearly higher": 3}, "in_PBE0-D3(BJ)": {"bonds_to_the_centre": [{"ligand": "H", "count": 2, "distances_Å": {"Sn–H": 1.711}, "bond_order": 0.92, "relaxed_force_constant_N_per_m": 218, "ligand's_intrinsic_charge_e": -0.16}, {"ligand": "H", "count": 1, "distances_Å": {"Sn–H": 1.7}, "bond_order": 0.95, "relaxed_force_constant_N_per_m": 228, "ligand's_intrinsic_charge_e": -0.13}, {"ligand": "OEt", "count": 1, "distances_Å": {"Sn–O": 1.969}, "bond_order": 0.72, "relaxed_force_constant_N_per_m": 317, "ligand's_intrinsic_charge_e": -0.49}], "angles_degrees": {"H–Sn–H": [111, 113], "H–Sn–O": [104, 107]}, "centre's_charge_e": {"intrinsic": 0.95, "Bader": 1.67}, "dipole_moment_D": 1.3, "highest_filled_level_eV": -7.46, "orbital_gap_eV": 6.96, "zero_point_energy_kJ_per_mol": 235.8, "entropy_at_298_K_J_per_mol_K": 349, "strongest_harmonic_infrared_bands_[cm⁻¹,km/mol]": [[638, 95], [685, 166], [1141, 139], [1932, 261], [1979, 127]], "atoms_Å": "Sn 0.000 0.000 0.000; H 0.170 0.808 1.499; H -1.032 -1.357 0.147; H -0.429 1.034 -1.279; C 3.777 -1.938 -0.243; C 2.438 -1.570 0.351; O 1.781 -0.669 -0.509; H 4.307 -2.638 0.406; H 4.393 -1.047 -0.371; H 3.642 -2.404 -1.221; H 2.588 -1.125 1.347; H 1.838 -2.481 0.498"}}, {"species": "SnH3(OH)", "name": "trihydrido(hydroxo)tin", "formula": "H4OSn", "spin": "singlet", "starts_relaxed": {"by the learned potential": 24, "by DFT, until clearly higher": 3}, "in_PBE0-D3(BJ)": {"bonds_to_the_centre": [{"ligand": "H", "count": 2, "distances_Å": {"Sn–H": 1.71}, "bond_order": 0.91, "relaxed_force_constant_N_per_m": 218, "ligand's_intrinsic_charge_e": -0.16}, {"ligand": "H", "count": 1, "distances_Å": {"Sn–H": 1.7}, "bond_order": 0.94, "relaxed_force_constant_N_per_m": 228, "ligand's_intrinsic_charge_e": -0.14}, {"ligand": "OH", "count": 1, "distances_Å": {"Sn–O": 1.974}, "bond_order": 0.75, "relaxed_force_constant_N_per_m": 318, "ligand's_intrinsic_charge_e": -0.5}], "angles_degrees": {"H–Sn–H": [111, 113], "H–Sn–O": [103, 108]}, "centre's_charge_e": {"intrinsic": 0.96, "Bader": 1.68}, "dipole_moment_D": 1.69, "highest_filled_level_eV": -8.26, "orbital_gap_eV": 7.51, "zero_point_energy_kJ_per_mol": 86.5, "entropy_at_298_K_J_per_mol_K": 287, "strongest_harmonic_infrared_bands_[cm⁻¹,km/mol]": [[495, 88], [611, 135], [699, 152], [1935, 285], [1979, 120]], "atoms_Å": "Sn 0.000 0.000 0.000; H -1.239 -0.992 -0.638; H 1.416 -0.910 0.309; H -0.509 0.907 1.345; O 0.432 1.390 -1.333; H 0.744 1.036 -2.166"}}, {"species": "C2H4", "name": "ethylene", "formula": "C2H4", "smiles": "C=C", "spin": "singlet"}], "run_times": ["search over shapes, conformers and spins, with the learned potential OrbMol-v2, 3 runs (6 to 12 atoms): 14 to 45 s each on 4 vCPUs (AMD EPYC).", "PBE0-D3(BJ) relaxations and vibrations, in the DFT code, 3 runs (6 to 12 atoms): 10 to 272 s each on 4 vCPUs (AMD EPYC).", "single points in four functionals, with PBE0's charges and bond orders, in the DFT code, 4 runs (6 to 12 atoms): 17 to 112 s each on 4 vCPUs (AMD EPYC).", "PBE0 single points without and with spin–orbit coupling, in the DFT code, 4 runs (6 to 12 atoms): 3 to 10 s each on 4 vCPUs (AMD EPYC).", "CCSD(T) in a triple-zeta basis, and MP2 in a quadruple-zeta one, in the DFT code, 2 runs (12 atoms): 35 to 43 s each on 16 vCPUs (AMD EPYC).", "CCSD(T) in a triple-zeta basis, and MP2 in a quadruple-zeta one, in the DFT code (6 atoms): 11 s on 8 vCPUs (AMD EPYC).", "CCSD(T) in a triple-zeta basis, and MP2 in a quadruple-zeta one, in the DFT code (6 atoms): 5 s on 4 vCPUs (AMD EPYC).", "search for the saddle point, with the learned potential OrbMol-v2 (12 atoms): 216 s on 4 vCPUs (AMD EPYC).", "PBE0-D3(BJ) saddle search and vibrations, in the DFT code (12 atoms): 358 s on 4 vCPUs (AMD EPYC)."]}